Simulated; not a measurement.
{"fragment": "CH3CH(CH3)NH", "formula": "C3H8N", "face": "CoSi₂(110)", "about": "Part of a network of reactions for the thermal atomic layer deposition of CoSi2 on itself. The slab was cut from the crystal at rev-vdW-DF2's lattice (a = 5.349 Å), and is 7.6 Å thick, with its lowest 60% of atoms held and Co and Si outermost. In rev-vdW-DF2 its surface energy is 16% above that of the lowest face that was tried, (111), at chemical potentials midway between those of the film's equilibria with its two neighbouring solids. In rev-vdW-DF2's tests of this slab with Cl, CO and an adatom, a finer k-mesh than the energies' moved an energy of adsorption by up to 0.03 eV (1.8%), a wider cell (where the site was the same) by 0.02 eV (1.3%), and more held layers by 0.03 eV (1.8%), where the percentages are of those energies' mean size.", "method": "Plane-wave PAW DFT. rev-vdW-DF2 made the structures and vibrations, from starts that learned potentials proposed, and r²SCAN+rVV10, optB88-vdW and RPBE are single points on those structures. optB88-vdW is close kin to rev-vdW-DF2, so their agreement shows little, and RPBE has no dispersion, so it binds large fragments too weakly. A star marks what is adsorbed. Each fragment is alone in its cell on a clean face, where a film that grows is crowded and rough. Energies are electronic, with no zero-point energy unless they say so. The slab is Co30Si60, with its lowest 54 atoms held, in a cell of 1.21 nm² by 25 Å, with a dipole correction. Its k-mesh is 2×2 shifted for structures and 3×3 shifted for energies, which are extrapolated from a Gaussian smearing of 0.2 eV. Each energy had a search for lower electronic states. rev-vdW-DF2's also tested for a magnet, and the other methods have spin only where it found one. Free molecules and solids were relaxed in rev-vdW-DF2 too, in cells and meshes of their own, and each method has one cutoff for them and the slab. Atoms count as bonded within 1.22 times the sum of their covalent radii plus 0.1 Å, and hollows of different stacking aren't told apart. Wavenumbers are with the slab held still, so by the reduced mass the stretch of a bond to one of its atoms is too low, by up to about half where that atom is much the lighter.", "search": "The learned potential PET-MAD relaxed 112 starts, which were made by docking it at random sites. It then tried 64 changes to the lowest. Another learned potential relaxed 144 more starts. DFT relaxed 5 of the proposed structures.", "known_errors": ["Against 9 binding energies of H, O and small molecules on Ru, Rh and Ir, derived from measurements, the mean absolute error was 0.33 eV (29% of the mean size) in rev-vdW-DF2, 0.49 (43%) in r²SCAN+rVV10, 0.33 (29%) in optB88-vdW and 0.29 (25%) in RPBE. In rev-vdW-DF2, all of them were too strong. RPBE's error is mostly that of NH₃ and two alkanes, which it binds too weakly or not at all. In rev-vdW-DF2, 7 differences between them of over 0.2 eV (0.61 on average) were 25% off, and 100% had the right sign. So rev-vdW-DF2 missed our pass mark (0.2 eV and 25%, with differences under 50% off and 85% right in sign). Trends between faces are barely tested. No measured case had a halogen, a precursor or a large ligand, or was on Mo or a compound.", "A random 75 early fragments were searched again, about three times as hard and from another seed. In rev-vdW-DF2 that found a state over 0.1 eV lower (3% of a mean formation energy) in 6 of them, by at most 0.8 eV. The larger ones among them had had about 50 to 65 starts on PET-MAD, where later ones have 112."], "first_starts_that_became_something_else_on_PET-MAD": {"CH3C(CH3)NH* + H*": 1}, "formation_energy_eV": {"reaction": "3 CH4(g) + NH3(g) → CH3CH(CH3)NH* + 3.5 H2(g)", "rev-vdW-DF2": 0.64, "r²SCAN+rVV10": 0.77, "optB88-vdW": 0.57, "RPBE": 2.04, "range": "1.47 eV, 146% of their mean size (0.20 eV without RPBE)", "signs": "agree"}, "in_rev-vdW-DF2": {"bonded": "N to 2 Si", "bonds_to_the_slab_Å": {"N11–Si(s)": [1.93, 1.94]}, "own_bonds_Å": {"C1–C5": 1.52, "C5–C7": 1.52, "C5–N11": 1.5}, "bader_charge_e": -0.77, "bader_charges_e": {"C1": 0.01, "C5": 0.3, "C7": 0.01, "N11": -1.52}, "work_function_eV": {"clean": 5.09, "with_it": 4.39}, "largest_move_of_a_slab_atom_Å": 0.07, "wavenumbers_cm-1": "34 61 86 200 223 236 239 311 399 534 551 808 891 904 907 933 1056 1125 1135 1243 1304 1350 1352 1372 1423 1429 1442 1448 2921 2925 2933 2989 2991 3012 3018 3253", "poses_and_their_eV_above_it_on_the_structures_mesh": [["N to 2 Si", 0.0], ["N to 1 Co and 1 Si", 0.06], ["N to 2 Si", 0.19], ["N to 1 Co and 1 Si", 0.22]], "structure_Å": "C1 0.00 0.00 3.31; H2 0.80 0.48 2.72; H3 0.38 -0.97 3.68; H4 -0.21 0.64 4.18; C5 -1.26 -0.19 2.48; H6 -1.58 0.79 2.07; C7 -2.41 -0.80 3.29; H8 -3.32 -0.88 2.68; H9 -2.63 -0.16 4.16; H10 -2.14 -1.80 3.65; N11 -0.97 -1.05 1.29; H12 -0.64 -1.97 1.62; Si(s) -2.31 -1.40 -0.05; Si(s) 0.31 -0.48 -0.05"}, "run_times": ["a search for a fragment's poses with the learned potential PET-MAD (102 atoms): 809 s on 16 vCPUs (AMD EPYC).", "relaxations with a learned potential, and not DFT (102 atoms): 36 s on one shared H100.", "rev-vdW-DF2 relaxation of a slab, 6 runs (90 to 102 atoms): 25 to 205 s each on 16 vCPUs (AMD EPYC, Intel Xeon).", "rev-vdW-DF2 single point on a slab, with a search for lower electronic states, 4 runs (90 to 102 atoms): 59 to 1,060 s each on 16 vCPUs (AMD EPYC, Intel Xeon).", "r²SCAN+rVV10 single point on a slab, with a search for lower electronic states, 2 runs (90 to 102 atoms): 132 to 152 s each on 16 vCPUs (AMD EPYC).", "optB88-vdW single point on a slab, with a search for lower electronic states, 2 runs (90 to 102 atoms): 118 to 154 s each on 16 vCPUs (Intel Xeon).", "RPBE single point on a slab, with a search for lower electronic states, 2 runs (90 to 102 atoms): 38 to 47 s each on 16 vCPUs (AMD EPYC).", "rev-vdW-DF2 force constants of an adsorbate by finite differences in the DFT code, 2 runs (102 atoms): 715 to 1,053 s each on 16 vCPUs (Intel Xeon)."]}